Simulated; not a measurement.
{"formula": "Ta2Cr3Al", "space_group": "R-3m", "property": "relaxed structure and formation energy", "method": {"name": "r²SCAN", "program": "dft", "known_error": "On alloys and other crystals with few anions or none in our tests, it missed measured formation enthalpies by 0.05 eV per atom and volumes by 1.5% on average. Its competing phases and elements may have used any of our builds. Put on one zero, their energies agreed within 0.13 meV per atom in nine of ten, but about one magnetic run in fifty ended in another state."}, "notes": ["A learned potential took the relaxation's first steps, and DFT finished it. No distortion of lower symmetry was looked for, except any that an order of spins or orbitals brings, so the crystal may be unstable against one.", "The values with spin–orbit coupling rest on a further run, with no atom moved. All the others leave it out.", "The hull is built from a list of measured and predicted phases of these elements, in the same method. Most of those were relaxed by a learned potential and then loosely by DFT, which in a few left the potential's cell as it was.", "In our tests the cohesive energies of 22 transition metals missed by 0.4 eV per atom on average, and a compound carries its elements' errors in proportion.", "The states at the Fermi level are averaged over about 0.1 eV.", "The formation energy is relative to bcc Ta, antiferromagnetic bcc Cr and fcc Al.", "Our list of phases has no other structure of this formula, so none was compared.", "r²SCAN puts the magnetic metals Cr, Fe and Co too low in energy beside many of their compounds, so one that has been made can seem unstable, most of all where that element is among its competing phases. In our tests, the formation energies of CoSb, Co₂P, Zr₂Co, HfCo₂, FeGe, FeSi and Cr₃Si lay about 0.1 to 0.2 eV per atom above measured ones, but those of Pt's alloys with Cr or Fe (CrPt₃, FePt, FePt₃ and Fe₃Pt) lay about as far below."], "values": {"formation_energy_eV_per_atom": -0.075, "energy_above_hull_meV_per_atom": 75, "cohesive_energy_eV_per_atom": 5.07, "band_gap_eV": 0.0, "states_at_fermi_level_per_eV_per_atom": 0.56, "unenhanced_sommerfeld_coefficient_mJ_per_K2_per_mol_of_atoms": 1.32, "density_g_per_cm3": 10.78, "volume_Å3_per_atom": 13.98, "magnetic_order": "none", "formation_energy_with_spin_orbit_eV_per_atom": -0.079, "band_gap_with_spin_orbit_eV": 0.0, "states_at_fermi_level_with_spin_orbit_per_eV_per_atom": 0.57, "dimensions_of_bonding": 3, "is_polar": false, "nearest_neighbours_Å": {"Cr–Cr": 2.41, "Cr–Al": 2.51, "Ta–Al": 2.84}, "neighbours": {"Ta": "3 Al at 2.84 Å, 9 Cr (6 at 2.85 and 3 at 2.99 Å) and 4 Ta (3 at 3.00 and 1 at 3.06 Å)", "Cr": "4 Cr at 2.41 Å, 2 Al at 2.51 Å and 6 Ta (4 at 2.85 and 2 at 2.99 Å) [icosahedron]", "Al": "6 Cr at 2.51 Å and 6 Ta at 2.84 Å [icosahedron]"}, "lowest_mixture_of_other_formulas": [{"formula": "Ta2Al", "space_group": "P4_2/mnm", "share_of_atoms": 0.5, "formation_energy_eV_per_atom": -0.302, "structure_is_from": "the Materials Project"}, {"formula": "Cr", "share_of_atoms": 0.5}], "energy_above_that_mixture_meV_per_atom": 75}, "structure": {"cell": {"a": 4.814, "c": 12.539}, "sites": [["Ta", "6c", 0, 0, 0.3779], ["Cr", "9d", 0.5, 0, 0.5], ["Al", "3a", 0, 0, 0]], "relaxed_in": "r²SCAN", "before_relaxation": {"source": "a calculated one from the Alexandria database", "space_group": "R-3m", "cell": {"a": 4.843, "c": 12.594}, "sites": [["Ta", "6c", 0, 0, 0.3778], ["Cr", "9d", 0.5, 0, 0.5], ["Al", "3a", 0, 0, 0]]}}, "notes_on_the_results": {"notes": ["The relaxed crystal is itself among the listed phases, one from Alexandria.", "No lower state came from starting with parallel or opposed spins."]}, "run_times": {"relaxation_and_ground_state": ["The learned potential PET-OMat, first guess at the structure, which DFT may not use (6 atoms): 13 s on 4 vCPUs (Intel Xeon).", "r²SCAN single point, 11 runs: from 5 s (6 atoms, 5×5×5 k-mesh, spin-polarised) to 35 s (12 atoms, 256 k-points, spin-polarised, light settings) on 4 vCPUs (Intel Xeon), summing to 3.1 min.", "r²SCAN single point, 7 runs (12 atoms, spin-polarised, light settings): from 14 s (256 k-points) to 23 s (224 k-points) on 16 vCPUs (AMD EPYC), summing to 2.2 min.", "r²SCAN relaxation, 4 runs (6 atoms): from 11 s (448 k-points, 5 steps) to 74 s (432 k-points, spin-polarised, 8 steps) on 4 vCPUs (Intel Xeon), summing to 2.7 min.", "r²SCAN relaxation, 2 runs (12 atoms, 242 k-points, spin-polarised, 7 steps): 23 s each on 16 vCPUs.", "r²SCAN single point with band energies (6 atoms, 8×8×8 k-mesh, bands at 288 k-points): 11 s on 4 vCPUs (AMD EPYC 9R45).", "r²SCAN single point with density of states (6 atoms, 6×6×6 k-mesh, 12×12×12 k-mesh for the density of states): 7 s on 4 vCPUs (AMD EPYC 9R45).", "r²SCAN+SOC single point with density of states (6 atoms, 6×6×6 k-mesh, 12×12×12 k-mesh for the density of states): 26 s on 4 vCPUs (Intel Xeon Platinum 8488C).", "Together these used 75 vCPU-minutes."]}}